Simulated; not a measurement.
{"formula": "K4HCl3", "space_group": "Cmmm", "property": "orbital make-up of the electronic states", "method": {"name": "r²SCAN+rVV10, with Löwdin's projections of the states", "program": "our DFT code", "known_error": "In our tests on 61 crystals, our DFT code and VASP agreed within 0.05 eV on a centre and 1 point on a share nine times in ten, but another choice of orbitals often changes a share by 10 to 60% of itself, and typically moves a centre by 0.1 eV, or by 0.3 for an early metal's d and 0.7 for a metal's p."}, "notes": ["Our DFT code projects the states on free atoms' orbitals, made orthogonal by Löwdin's method, and our own script averages over energy, so counts and shares are approximate.", "A shell's centre is the mean energy of the middle 80% of its filled states, over all its element's atoms, and its marks are the means around their 10% and 90% points. Its count includes its share of the bonds, so a formally empty shell has one too.", "Energies are from the valence-band top, and states are counted down to −12 eV, or −17 for K 3p and Cl 3p. A shell may have gaps between its marks, so its centre is a mean and needn't be a level. Weight in a distant band can pull a mark far out, and the centre too.", "The shares of the highest filled and the lowest empty state are means over any states that are degenerate with them. Those within 0.3 eV can differ, since a flatter band nearby can outweigh that state.", "The remaining notes are on the crystal's structure and ground state.", "The gap in r²SCAN+rVV10 is typically 20 to 30% too narrow, by our tests."], "caution": "Some of these results are doubtful; see the notes after them.", "structure": {"cell": {"a": 8.683, "b": 12.26, "c": 4.333}, "sites": [["K", "4g", 0.2624, 0, 0], ["K", "4j", 0, 0.2572, 0.5], ["H", "2c", 0.5, 0, 0.5], ["Cl", "2d", 0, 0, 0.5], ["Cl", "4e", 0.25, 0.25, 0]], "relaxed_in": "r²SCAN+rVV10", "starting_structure": "a calculated one from the Alexandria database"}, "values": {"filled_shells": {"K 3p": {"electrons_per_atom": 6.0, "centre_eV": -12.8, "lower_mark_eV": -12.9, "upper_mark_eV": -12.7}, "H 1s": {"electrons_per_atom": 1.6, "centre_eV": -0.16, "lower_mark_eV": -0.3, "upper_mark_eV": 0.0}, "Cl 3p": {"electrons_per_atom": 5.8, "centre_eV": -2.47, "lower_mark_eV": -2.9, "upper_mark_eV": -2.1}}, "shares_within_0.3_eV_of_the_valence_band_top_percent": {"H 1s": 79, "Cl 3p": 3, "the rest": 17}, "shares_within_0.3_eV_of_the_conduction_band_bottom_percent": {"H 1s": 3, "Cl 3p": 3, "the rest": 94}, "shares_of_the_highest_filled_state_percent": {"H 1s": 88, "Cl 3p": 2, "the rest": 11}, "shares_of_the_lowest_empty_state_percent": {"Cl 3p": 3, "the rest": 97}}, "ground_state": {"method": "r²SCAN+rVV10", "program": "our DFT code", "energy_above_hull_meV_per_atom": 15, "magnetic_order": "none"}, "notes_on_the_results": {"notes": ["The highest energy at which K 3p holds most of the states is −12.50 eV, and the next band begins 9.35 eV above that.", "The rest of the states lies in shells that aren't named, such as most elements' outer s, or in no orbital, as between the atoms. At the conduction-band bottom it is so large that the named shells are a poor description. Most metals' empty p shells aren't projected on, so their neighbours' counts and shares take in part of that weight."]}, "run_times": {"this_property": ["Our DFT code, r²SCAN+rVV10 single point with density of states (8 atoms, 96 k-points, 832-point k-mesh for the density of states): 32 s on 16 vCPUs (Intel Xeon)."]}}